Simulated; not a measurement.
{"formula": "BaZnCrF7", "space_group": "P2_1/c", "property": "band gap", "method": {"name": "HSE06, without phonons or spin–orbit coupling", "program": "dft", "known_error": "In our tests on 44 magnetic insulators of 3d metals, HSE06 missed the measured gap, mostly an edge of absorption, by 0.7 eV on average, and was usually too wide."}, "notes": ["HSE06's band edges were sought on its k-mesh, at points where the ground state's bands lie at or near their edges, and where its own levels pointed to a narrower gap. So a place that symmetry doesn't fix is usually taken from those bands, and is only rough.", "Excitations within a partly filled d shell can absorb light far below this gap.", "Coordinates of k are in the reciprocal axes of the conventional cell.", "The remaining notes are on the crystal's structure and ground state.", "r²SCAN+U can choose the wrong magnetic order, or give one to a crystal that really has none."], "caution": "The crystal's structure or ground state is in some doubt; see the notes after the results.", "values": {"band_gap_eV": 5.79, "gap_type": "direct", "valence_top_at": "near k = (0.5, 0, −0.22)", "conduction_bottom_at": "near k = (0.5, 0, −0.22)", "least_direct_gap_eV": 5.79, "sizes_of_the_largest_moments_within_atomic_spheres_μB": {"Cr": 2.4}}, "structure": {"cell": {"a": 5.556, "b": 9.862, "c": 9.541, "beta": 93}, "sites": [["Ba", "4e", 0.2412, 0.1804, 0.0014], ["Zn", "4e", 0.1947, 0.6016, 0.8113], ["Cr", "4e", 0.305, 0.6132, 0.1869], ["F", "4e", 0.0228, 0.7058, 0.248], ["F", "4e", 0.1138, 0.5439, 0.6241], ["F", "4e", 0.1386, 0.0489, 0.6291], ["F", "4e", 0.2395, 0.692, 0.0019], ["F", "4e", 0.3868, 0.5424, 0.3653], ["F", "4e", 0.3924, 0.0548, 0.3778], ["F", "4e", 0.4753, 0.7235, 0.7462]], "relaxed_in": "r²SCAN+U (U = 1 eV on Cr)", "starting_structure": "a calculated one from the Materials Project"}, "ground_state": {"method": "r²SCAN+U", "program": "dft", "energy_above_hull_meV_per_atom": 1, "band_gap_eV": 4.02, "magnetic_order": "ferromagnetic", "kind_of_order_is_decided_in_this_method": false}, "notes_on_the_results": {"notes": ["Both edges belong to the majority spin.", "The valence bands are as high at a point near k = (0.42, 0.06, −0.17), to within 0.01 eV.", "The remaining notes are on the crystal's structure and ground state.", "The magnetic order is undecided, since the lowest states are too close to rank with confidence.", "The gap depends on the order: in r²SCAN+U and on the same k-points, another state, with opposed spins and no net moment, has a gap that is 0.06 eV wider."]}, "run_times": {"this_property": ["HSE06 single point with band energies (40 atoms, 12 k-points, bands at 9 k-points, spin-polarised): 81 s on 16 vCPUs (AMD EPYC)."]}}